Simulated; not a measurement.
{"material": "amorphous Ta₅₂Ga₂₆Bi₂₂ oxide", "nominal_atomic_percent": {"Bi": 7.28, "Ga": 8.61, "O": 66.89, "Ta": 17.22}, "how_its_cells_were_made": "The learned potential PET-MAD-S 1.6 cooled 6 melts of about 101 atoms (starting temperature 3800 to 4300 K) at 84 to 95 K/ps, with its pressure corrected to DFT's, to 45% of their starting temperature, and then to 300 K in a few ps. VASP, in r²SCAN+rVV10 without spin, then relaxed each glass's atoms and volume at 0 K. Springs kept the hot anions from pairing. So fast a quench leaves more disorder than a real glass has, and the composition may really crystallise or unmix.", "cell": "Number 5 of 6. One cell's values scatter about the glass's.", "atoms_in_the_cell": {"Bi": 8, "Ga": 9, "O": 68, "Ta": 17}, "structure": {"method": "A learned potential's quench, last relaxed in r²SCAN+rVV10 by our DFT code.", "cubic_cell_side_angstrom": 11.253, "positions_angstrom": {"Bi": [[5.18, 1.08, 1.03], [9.75, 8.27, 9.91], [5.96, 5.85, 2.67], [10.62, 6.68, 4.08], [4.59, 7.8, 7.95], [9.98, 1.93, 7.76], [1.52, 1.42, 2.58], [10.06, 9.79, 6.3]], "Ga": [[8.31, 1.38, 2.48], [10.92, 1.62, 0.11], [1.93, 2.12, 6.51], [4.21, 10.92, 9.15], [7.24, 4.08, 5.81], [7.67, 6.78, 5.95], [3.23, 4.49, 7.48], [1.88, 2.23, 9.83], [6.65, 3.7, 0.34]], "O": [[10.0, 4.73, 8.0], [8.62, 2.97, 5.27], [10.65, 5.03, 5.48], [9.83, 4.71, 3.13], [3.9, 5.33, 4.04], [9.37, 7.41, 5.77], [7.99, 7.09, 9.07], [9.5, 5.52, 10.59], [3.85, 8.68, 6.06], [1.42, 2.08, 0.43], [2.62, 0.39, 6.77], [9.94, 3.07, 0.72], [3.8, 5.91, 9.08], [1.14, 6.89, 5.64], [10.5, 9.81, 4.11], [7.75, 4.82, 1.39], [6.38, 8.01, 6.33], [3.64, 6.18, 6.45], [6.23, 10.9, 5.94], [3.46, 2.01, 3.33], [7.17, 5.58, 4.62], [3.05, 3.43, 5.78], [0.93, 3.27, 3.69], [10.72, 0.07, 1.05], [5.44, 3.68, 2.66], [7.33, 3.99, 9.75], [0.48, 8.78, 1.62], [5.48, 10.02, 1.97], [7.24, 1.96, 1.11], [11.14, 0.11, 7.62], [11.19, 1.94, 9.58], [5.28, 5.13, 0.41], [2.42, 0.42, 9.54], [7.06, 1.17, 3.81], [5.79, 2.94, 5.28], [1.53, 5.35, 7.86], [7.47, 5.34, 7.17], [9.13, 8.41, 1.98], [7.22, 2.48, 7.23], [3.19, 8.06, 1.4], [7.05, 8.99, 3.84], [10.72, 7.41, 8.21], [5.77, 9.77, 8.5], [4.84, 1.15, 8.27], [6.67, 7.52, 1.32], [4.2, 10.48, 4.34], [8.76, 9.77, 8.71], [1.21, 9.42, 6.68], [7.46, 1.02, 9.32], [8.87, 0.41, 6.08], [4.93, 3.88, 8.0], [4.64, 7.86, 3.85], [2.88, 10.9, 1.82], [3.1, 3.5, 10.48], [5.32, 10.99, 10.66], [2.1, 6.03, 0.16], [0.09, 2.41, 6.1], [7.64, 9.73, 11.22], [5.47, 2.54, 10.67], [1.79, 6.41, 3.22], [9.9, 1.89, 3.22], [3.15, 9.42, 8.64], [2.18, 2.91, 8.14], [2.3, 8.81, 3.98], [0.39, 9.51, 9.66], [1.39, 0.13, 4.45], [8.49, 10.79, 2.27], [11.02, 6.18, 1.38]], "Ta": [[8.45, 5.31, 8.96], [10.49, 3.28, 4.4], [5.67, 9.27, 5.05], [7.17, 10.48, 9.54], [7.27, 9.14, 1.8], [0.06, 6.0, 7.13], [10.27, 9.9, 2.28], [2.44, 10.28, 5.41], [3.63, 5.18, 10.74], [1.4, 10.39, 8.46], [1.44, 7.14, 1.55], [7.24, 1.23, 5.63], [3.04, 6.96, 4.82], [9.64, 4.82, 1.13], [3.7, 9.47, 2.55], [4.3, 3.42, 4.17], [5.94, 2.52, 8.73]]}}, "density": {"method": "The volume that VASP's r²SCAN+rVV10 gave after the learned potential's quench.", "known_error": "It was 4% from the measured density (root mean square) in 45 oxide glasses and dense films.", "g_per_cm3": 7.53}, "thermal_conductivity": {"method": "Calculated by the harmonic theory of Allen and Feldman, in r²SCAN+rVV10 without spin, by our plane-wave PAW DFT code. That relaxed the cell's atoms again at its volume, to 0.003 eV/Å, and found its force constants by perturbation theory, at 500 eV and Γ. They were interpolated to 4×4×4 wavevectors, with the long-ranged forces of the Born charges. A mode's diffusivity sums its couplings to the others by the heat flux, and we gave that sum's delta function a Gaussian's standard deviation of 0.99 meV, which is four spacings of the lower half of the modes. The modes have Bose–Einstein statistics, and the structure is frozen at every temperature. Anharmonicity, the long free paths of sound waves, any electrons' heat and a film's interfaces are left out.", "known_error": "It usually reads low, and it failed its check on films. For about 55 bulk oxide glasses at room temperature, it gave a median 0.8 of the measured value, and 0.65 to 1.1 for eight in ten. About a quarter of those were measured as diffusivities, which we multiplied by our own heat capacities. For 19 oxide and nitride films the median was 0.8 too, but that range was 0.5 to 1.6, and it predicted the changes between one laboratory's films no better than assuming none. In–Zn and In–Ga–Zn oxides read 0.45 to 0.75, and no oxide of Hf or Zr could be checked. Other temperatures are nearly unchecked, and the cold values can be much lower still, as Si₃N₄'s was at 100 K.", "cautions": ["Some of these results are doubtful; see the notes after them."], "at_300_k_w_per_m_k": 0.666, "along_x_y_and_z_at_300_k_w_per_m_k": [0.658, 0.67, 0.672], "by_temperature_w_per_m_k": {"100 K": 0.363, "150 K": 0.48, "200 K": 0.563, "250 K": 0.623, "300 K": 0.666, "400 K": 0.722, "500 K": 0.753, "600 K": 0.773}, "notes_on_the_results": {"cautions": ["In this cell, some interpolated modes away from Γ are imaginary, and are left out."]}}, "dielectric_response": {"method": "Perturbation theory in r²SCAN+rVV10 by our DFT code, on a shifted 2×2×2 mesh, with the ions' part from the harmonic modes at Γ. One soft mode can dominate that part in a cell.", "known_error": "These weren't themselves checked against measurements. In 356 oxide cells both constants were a median 2% above those of a method in VASP, whose static constant erred by about 25% against measured oxides. That one was 1.6 to 1.8 times too high for five of nine films with much La or Zr, and only 0.4 to 0.6 of the four highest measured constants, those of Nb₂O₅, SrTa₂O₆, LaLuO₃ and a bismuth borate.", "electronic_dielectric_constant": 4.36, "static_dielectric_constant": 20.8, "mean_born_charges_e": {"Bi": 4.47, "Ga": 3.34, "O": -2.41, "Ta": 5.79}}, "run_times": ["r²SCAN+rVV10 relaxation, perturbation theory with a field and Allen–Feldman sums in our DFT code (102 atoms): 654 s on 16 vCPUs (AMD EPYC)."]}